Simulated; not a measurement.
{"formula": "Cu2CdGeSe2S2", "space_group": "C2", "property": "electronic permittivity and Born charges", "method": {"name": "HSE06 perturbation theory, with the ions held, on the structure from r²SCAN", "program": "dft", "known_error": "In our tests of HSE06 on 19 crystals without moments, the electronic permittivity was typically 2% from the measured one, and at worst 35% too low."}, "notes": ["The indices and the reflectance, at normal incidence, hold well below the gap and above the vibrations, and the polarisability is by Clausius and Mossotti's relation. A single permittivity is a mean over directions, and the single index and the reflectance follow from the mean electronic permittivity. The principal indices are listed lowest first, and the birefringence is their spread.", "Tensors have x along a and y in the plane of a and b, and a Born tensor is that of the atom at its site's listed position, with a row for each direction of the field.", "The structure's stability wasn't tested in HSE06.", "The remaining notes are on the crystal's structure and ground state.", "r²SCAN puts Cu's and Ag's filled d levels too high, so such a compound's gap is typically 0.6 to 1.1 eV too narrow, and can close."], "caution": "Some of these results are doubtful; see the notes after them.", "values": {"electronic_permittivity": 7.51, "refractive_index": 2.74, "principal_refractive_indices": [2.705, 2.717, 2.799], "birefringence": 0.094, "reflectance_below_the_gap": 0.217, "electronic_polarisability_Å3_per_formula_unit": 27.9, "electronic_permittivity_tensor": [[7.62, 0, 0.25], [0, 7.38, 0], [0.25, 0, 7.53]], "born_charges_e": [{"site": "Cu", "mean": 0.87, "tensor": [[0.8, 0.23, -0.02], [0.02, 0.88, 0.21], [-0.02, -0.09, 0.93]]}, {"site": "Cd", "mean": 2.38, "tensor": [[2.08, 0, -0.29], [0, 2.62, 0], [-0.32, 0, 2.43]]}, {"site": "Ge", "mean": 2.8, "tensor": [[2.92, 0, 0.13], [0, 2.68, 0], [0.13, 0, 2.8]]}, {"site": "Se", "mean": -1.6, "tensor": [[-1.48, -0.23, -0.02], [-0.3, -1.6, 0.43], [0.07, 0.48, -1.72]]}, {"site": "S", "mean": -1.86, "tensor": [[-1.82, -0.46, 0.12], [-0.38, -1.92, 0.61], [0.04, 0.51, -1.83]]}]}, "structure": {"cell": {"a": 12.092, "b": 5.626, "c": 5.64, "beta": 117.02}, "sites": [["Cu", "4c", 0.2505, 0, 0.2798], ["Cd", "2a", 0, 0.4955, 0], ["Ge", "2b", 0, 0.015, 0.5], ["Se", "4c", 0.1381, 0.7775, 0.8663], ["S", "4c", 0.1313, 0.2344, 0.4021]], "relaxed_in": "r²SCAN", "starting_structure": "a calculated one from the Open Quantum Materials Database"}, "ground_state": {"method": "r²SCAN", "program": "dft", "energy_above_hull_meV_per_atom": 12, "magnetic_order": "none"}, "notes_on_the_results": {"notes": ["Those differ slightly, which adds to the error of any difference between the runs, and can by itself fail a check.", "The field's first k-mesh was too coarse, so HSE06's response is from a finer one.", "Where the gap without exact exchange is narrow or closed, as it is here, HSE06's electronic permittivity can be far off."]}, "run_times": {"this_property": ["HSE06 single point (8 atoms, 48 k-points): 24 s on 16 vCPUs (AMD EPYC).", "HSE06 DFPT permittivity and Born charges with their ground state (8 atoms, 48 k-points): 13 min on 16 vCPUs (AMD EPYC).", "HSE06 DFPT permittivity and Born charges with their ground state (8 atoms, 6×6×6 k-mesh, further k-points of its own for the field's response): 11 min on 32 vCPUs (AMD EPYC).", "Together these used 9.3 vCPU-hours."]}}